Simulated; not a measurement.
{"series": "on bare Cu(111): MoL₆ dissociates at its bond to L", "what_changes": "the ligand L", "about": "These values are gathered from the members' own records, and the series may have further members that aren't given here. A pair of members is compared in the methods that have both. The methods disagree on it if two put it in opposite orders, each by more than any stated margin, and it's otherwise too close to tell if one is within that margin. Signs are counted likewise. A percentage is null where the mean size is within the margin. Agreement between methods doesn't show that they're right.", "quantities": [{"quantity": "the largest rise on the whole way from the reactants to the products, any desorption included, in eV", "methods_and_checks": ["Plane-wave PAW DFT on slabs in the DFT code, with no zero-point terms. A learned potential proposed the structures, r²SCAN+rVV10 converged them, and any other method is a single point on those. This sort of step missed our check against measurements. Against 10 barriers from the gas to the dissociation of H₂, CH₄ and NH₃ on elemental metals, derived from experiments, r²SCAN+rVV10 was off by 0.34 eV on average (55% of their mean size), and too low in 9. Of 24 differences over 0.3 eV between those cases, r²SCAN+rVV10 had the right sign in 24, and was off by 0.26 eV (35%) on average. Most of the references are for a rigid face, where ours relaxes. That of H₂ on Ru is on the way in from the gas, where ours is a later saddle. No precursor was checked. RPBE has no dispersion term, so can put a state that dispersion binds, as it does a large adsorbed molecule, far too high. The methods' agreement is therefore also counted without it."], "members": [{"member": "CO", "note": "No saddle was found.", "r²SCAN+rVV10": 0.0}, {"member": "F", "note": "Its own record lists a doubt.", "r²SCAN+rVV10": 0.81, "rev-vdW-DF2": 1.19, "RPBE": 1.74}]}, {"quantity": "the adsorption energy, in eV", "methods_and_checks": ["Plane-wave PAW DFT on slabs in the DFT code, with no zero-point terms. A learned potential proposed the structures, r²SCAN+rVV10 converged them, and any other method is a single point on those. This sort of step missed our check against measurements. Against 10 barriers from the gas to the dissociation of H₂, CH₄ and NH₃ on elemental metals, derived from experiments, r²SCAN+rVV10 was off by 0.34 eV on average (55% of their mean size), and too low in 9. Of 24 differences over 0.3 eV between those cases, r²SCAN+rVV10 had the right sign in 24, and was off by 0.26 eV (35%) on average. Most of the references are for a rigid face, where ours relaxes. That of H₂ on Ru is on the way in from the gas, where ours is a later saddle. No precursor was checked. RPBE has no dispersion term, so can put a state that dispersion binds, as it does a large adsorbed molecule, far too high. The methods' agreement is therefore also counted without it."], "members": [{"member": "CO", "r²SCAN+rVV10": -0.66, "rev-vdW-DF2": -0.03, "RPBE": 1.85}, {"member": "F", "note": "Its own record lists a doubt.", "r²SCAN+rVV10": -1.55, "rev-vdW-DF2": -0.82, "RPBE": 0.02}], "agreement": {"margin": 0.03, "all methods but RPBE": {"on_each_member's_sign": {"agree": 1, "disagree": 0, "too_close_to_tell": 1}, "on_each_pair's_order": {"agree": 1, "disagree": 0}}, "all methods": {"on_each_member's_sign": {"agree": 0, "disagree": 1, "too_close_to_tell": 1}, "on_each_pair's_order": {"agree": 1, "disagree": 0}}, "rev-vdW-DF2 against r²SCAN+rVV10": {"on_each_member's_sign": {"agree": 1, "disagree": 0, "too_close_to_tell": 1}, "on_each_pair's_order": {"agree": 1, "disagree": 0}, "mean_difference": 0.68, "mean_absolute_difference_as_percent_of_the_mean_size": 61.5, "mean_absolute_difference_in_changes_between_members_as_percent_of_their_mean_size": 11.2}, "RPBE against r²SCAN+rVV10": {"on_each_member's_sign": {"agree": 0, "disagree": 1, "too_close_to_tell": 1}, "on_each_pair's_order": {"agree": 1, "disagree": 0}, "mean_difference": 2.04, "mean_absolute_difference_as_percent_of_the_mean_size": 184.6, "mean_absolute_difference_in_changes_between_members_as_percent_of_their_mean_size": 105.6}}}, {"quantity": "the reaction energy, in eV", "methods_and_checks": ["Plane-wave PAW DFT on slabs in the DFT code, with no zero-point terms. A learned potential proposed the structures, r²SCAN+rVV10 converged them, and any other method is a single point on those. This sort of step missed our check against measurements. Against 10 barriers from the gas to the dissociation of H₂, CH₄ and NH₃ on elemental metals, derived from experiments, r²SCAN+rVV10 was off by 0.34 eV on average (55% of their mean size), and too low in 9. Of 24 differences over 0.3 eV between those cases, r²SCAN+rVV10 had the right sign in 24, and was off by 0.26 eV (35%) on average. Most of the references are for a rigid face, where ours relaxes. That of H₂ on Ru is on the way in from the gas, where ours is a later saddle. No precursor was checked. RPBE has no dispersion term, so can put a state that dispersion binds, as it does a large adsorbed molecule, far too high. The methods' agreement is therefore also counted without it."], "members": [{"member": "CO", "r²SCAN+rVV10": -1.87, "rev-vdW-DF2": -1.23, "RPBE": 0.68}, {"member": "F", "note": "Its own record lists a doubt.", "r²SCAN+rVV10": -0.88, "rev-vdW-DF2": 0.25, "RPBE": 1.55}], "agreement": {"margin": 0.03, "all methods but RPBE": {"on_each_member's_sign": {"agree": 1, "disagree": 1}, "on_each_pair's_order": {"agree": 1, "disagree": 0}}, "all methods": {"on_each_member's_sign": {"agree": 0, "disagree": 2}, "on_each_pair's_order": {"agree": 1, "disagree": 0}}, "rev-vdW-DF2 against r²SCAN+rVV10": {"on_each_member's_sign": {"agree": 1, "disagree": 1}, "on_each_pair's_order": {"agree": 1, "disagree": 0}, "mean_difference": 0.885, "mean_absolute_difference_as_percent_of_the_mean_size": 64.4, "mean_absolute_difference_in_changes_between_members_as_percent_of_their_mean_size": 49.5}, "RPBE against r²SCAN+rVV10": {"on_each_member's_sign": {"agree": 0, "disagree": 2}, "on_each_pair's_order": {"agree": 1, "disagree": 0}, "mean_difference": 2.49, "mean_absolute_difference_as_percent_of_the_mean_size": 181.1, "mean_absolute_difference_in_changes_between_members_as_percent_of_their_mean_size": 12.1}}}]}